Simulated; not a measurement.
{"formula": "Sc2Se3", "space_group": "C2/m", "property": "electric field gradients and quadrupole couplings", "method": {"name": "r²SCAN", "program": "dft", "known_error": "In our tests on 74 crystals, 83 quadrupole couplings of various elements lay typically 10% from the measured ones, and within 25% four times in five, though small ones can be far off."}, "notes": ["The gradients are for atoms at rest. Vzz is the tensor's principal value of largest size. A coupling is the size of eQVzz/h, for the isotope's tabulated quadrupole moment Q (Stone, IAEA, INDC(NDS)-0833, 2021). A site's number counts its element's sites in the structure's order."], "values": {"sites": {"Sc1": {"Vzz_1e21_V_per_m2": 2.81, "asymmetry": 0.03, "Vzz_axis": "towards a neighbouring Se", "isotope": "45Sc", "quadrupole_coupling_size_MHz": 14.9, "highest_NQR_line_MHz": 3.2}, "Sc2": {"Vzz_1e21_V_per_m2": -0.32, "asymmetry": 0.39, "Vzz_axis": "at 15° to its shortest bond (to Se)", "isotope": "45Sc", "quadrupole_coupling_size_MHz": 1.7, "highest_NQR_line_MHz": 0.358}, "Sc3": {"Vzz_1e21_V_per_m2": -1.38, "asymmetry": 0.08, "Vzz_axis": "towards a neighbouring Se", "isotope": "45Sc", "quadrupole_coupling_size_MHz": 7.33, "highest_NQR_line_MHz": 1.57}, "Se1": {"Vzz_1e21_V_per_m2": 3.84, "asymmetry": 0.5}, "Se2": {"Vzz_1e21_V_per_m2": 4.08, "asymmetry": 0.12}}}, "structure": {"cell": {"a": 6.67, "b": 11.542, "c": 6.666, "beta": 109.55}, "sites": [["Sc", "2a", 0, 0, 0], ["Sc", "2d", 0, 0.5, 0.5], ["Sc", "4g", 0, 0.3339, 0], ["Se", "4i", 0.2565, 0, 0.7514], ["Se", "8j", 0.2487, 0.3362, 0.7553]], "relaxed_in": "r²SCAN", "starting_structure": "a calculated one from the Alexandria database"}, "ground_state": {"method": "r²SCAN", "program": "dft", "energy_above_hull_meV_per_atom": 0, "magnetic_order": "none"}, "notes_on_the_results": {"notes": ["The remaining notes are on the crystal's structure and ground state.", "At its size, the gap in r²SCAN is typically 20 to 40% too narrow, by our tests, and can be under half the real one."]}, "run_times": {"this_property": ["r²SCAN single point with electric field gradients (10 atoms, 180 k-points): 19 s on 4 vCPUs (AMD EPYC)."]}}